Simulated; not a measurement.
{"formula": "LaPd2In", "space_group": "Pmma", "property": "plasma frequency and Fermi velocity", "method": {"name": "r²SCAN", "program": "The DFT code and BoltzTraP2 26.3.1", "known_error": "In our tests on 28 metals, its plasma frequencies missed the measured ones by 13% in the median and were mostly too high, most of all in the magnets Fe and FeSn, at 1.7 and 2.6 times the measured."}, "notes": ["BoltzTraP2 interpolated the bands from 520 irreducible k-points. The sums over the Fermi surface are at 300 K, without spin–orbit coupling. The plasma frequency is Drude's, unscreened. All electrons are taken to have one mean free path λ, which isn't calculated. Correlations that make electrons heavier are left out."], "structure": {"cell": {"a": 5.611, "b": 4.432, "c": 7.132}, "sites": [["La", "2e", 0.25, 0, 0.262], ["Pd", "2b", 0, 0.5, 0], ["Pd", "2e", 0.25, 0, 0.8427], ["In", "2f", 0.25, 0.5, 0.6337]], "relaxed_in": "r²SCAN", "starting_structure": "a calculated one from the Alexandria database"}, "values": {"plasma_frequency_eV": 4.2, "rms_fermi_velocity_1e5_m_per_s": 6.24, "resistivity_times_mean_free_path_1e-16_ohm_m2": 18.0, "lowest_plasma_frequency_eV": 3.62, "highest_plasma_frequency_eV": 4.84, "resistivity_times_mean_free_path_along_best_axis_1e-16_ohm_m2": 14.0, "resistivity_times_mean_free_path_along_worst_axis_1e-16_ohm_m2": 22.3}, "ground_state": {"method": "r²SCAN", "program": "dft", "energy_above_hull_meV_per_atom": 15, "magnetic_order": "none"}, "notes_on_the_results": {"notes": ["The plasma frequency is 4.84 eV along b, 4.06 along a and 3.62 along c, with a root mean square of 4.20. On their own k-mesh, these sums have 0.39 states per eV and atom at the Fermi level.", "The resistivity times λ is 14.0 × 10⁻¹⁶ Ω m² along b, 20.0 along a and 22.3 along c, with a harmonic mean of 18.0.", "The remaining notes are on the crystal's structure and ground state.", "The crystal lies 15 meV per atom above another structure of this formula, a measured one (COD 2000487) in space group P6_3/mmc."]}, "run_times": {"this_property": ["r²SCAN single point with band energies (8 atoms, 240 k-points, bands at 81 k-points): 20 s on 4 vCPUs (AMD EPYC).", "r²SCAN single point with band energies, 4 runs (8 atoms, 240 k-points): from 8 s (bands at 210 k-points) to 13 s (bands at 520 k-points) on 16 vCPUs (AMD EPYC), summing to 42 s.", "BoltzTraP2, band interpolation and Boltzmann transport, 3 runs (8 atoms, 4 bands): from 4 s (81 irreducible k-points) to 5 s (520 irreducible k-points) on 4 vCPUs (AMD EPYC), summing to 13 s.", "Together these used 13 vCPU-minutes."]}}